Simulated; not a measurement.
{"material": "amorphous SiO₂/largely crystalline HfO₂ with an oxide layer of 50% Pa and 50% Ta, at 3.6×10¹⁴ cations/cm²", "family": "thinner and thicker dipole layers between amorphous silica and largely crystalline hafnia", "design": {"dopant": "Ta", "codopant": "Pa", "share": 50, "cations": 4}, "added_cations_1e14_per_cm2": {"Pa": 1.81, "Ta": 1.81}, "method": "Learned potentials made this structure. NEP89 quenched the two films, and PET-MAD relaxed them, and then, with every mass set to 25 u, melted the middle of the stack at 5000 K, held it at 3200 K for 4.5 ps, cooled it to 1400 K in 9 ps and then to 100 K, and relaxed it. r²SCAN at 500 eV (PAW, Γ point, dipole correction) then relaxed it for up to 12 steps, towards 0.12 eV/Å. Atoms tagged 0 stayed where the potentials put them, and those tagged 2 moved as one body. The undoped stacks' and crystalline oxides' values were calculated beforehand in the DFT code, with the same PAW files. A threshold shift is the vacuum step of a blank, which is the same stack with a layer of HfO₂, less this stack's. The blank's layer has as many cations as this one. What HSE06 adds to the blank is taken from a blank with eight. No cell was tested for whether bonds still join the silica to the hafnia.", "check_against_measurements": "At this dose the method failed its check. With La, Al and Y, mean shifts from the blank were 0.165 V off, where predicting no shift gives 0.166, though the three came out in the measured order. From the stack with no layer, which wasn't the check's zero, they were 0.05 V off. The measured values were interpolated or scaled from other doses, and the other elements and quantities are unchecked at this one. No measured shift was compared for Pa. Measured with Ta alone, in other stacks: about +0.1 V from a cap of unknown dose (Sato et al., VLSI Symposium 2008).", "limits": "There is no silicon channel, gate metal or fixed charge, and the layer was put at the interface by hand. The potentials have no explicit long-range electrostatics. PET-MAD's energies favour large dipoles more than r²SCAN's do, so it probably exaggerates differences between layers. The slab's free faces can set its gap. The melt's height is fixed by an assumed volume for each oxide, which the added thickness mostly repeats.", "note": "This is one small glass. Its step scatters from glass to glass by 0.6 to 1.2 V, depending on the layer, so only the mean of many is a prediction. A state's shares are as the DFT code divides it among the atoms, and another division would give other shares.", "zero_of_the_shifts": "The blank only adds HfO₂ to HfO₂, which should shift nothing, yet its vacuum step lies 0.21 ± 0.05 V from that of the stack with no layer, for an unknown cause. So the zero of these shifts is unsure by about that much, and those from the blank were mostly more negative than the measured ones.", "threshold_shift_of_all_cells_V": {"mean": -0.216, "standard_error": 0.064, "cells": 125, "mean_from_the_stack_with_no_layer": -0.003}, "r2SCAN": {"vacuum_step_hafnia_less_silica_eV": -0.992, "slab_gap_eV": 3.34, "highest_filled_state_shares": {"O": 0.94, "Si": 0.0, "Hf": 0.04, "Ta": 0.0, "Pa": 0.02}, "lowest_empty_state_shares": {"O": 0.11, "Si": 0.0, "Hf": 0.01, "Ta": 0.03, "Pa": 0.84}, "threshold_shift_V": -0.436, "largest_force_left_eV_per_angstrom": 1.081, "dopants": {"Pa": {"effective_coordination_number": 3.72, "oxygen_bond_angstrom": 2.059, "share_of_its_oxygens_on_Si": 0.0, "share_of_its_oxygens_on_Hf": 0.86}, "Ta": {"effective_coordination_number": 4.92, "oxygen_bond_angstrom": 1.946, "share_of_its_oxygens_on_Si": 0.18, "share_of_its_oxygens_on_Hf": 0.73}}, "Si_O_Si_bridges": 48, "oxygens_on_one_Si": 1, "O_O_bonds": 0}, "structure_from_the_learned_potentials": {"cell_angstrom": [10.5, 10.5, 28.0], "elements": "O O O O O Si Si O O O O O O O Si O O Si O O O Si Si Si Si O O Si O O O Si O Si O O O O O O O Si O O O Si O Si O O Si Si O O Si O Si O O Si Si O O O Si O Si O O Si O Si O O O O Hf Hf O Hf Hf O O O O O O O O Hf O O Hf Hf O Hf O Hf Hf O O O Hf O Hf Hf O Hf O Hf O O O O Hf O Hf Hf O Hf O Hf O Hf O O O O O O O O O O O O O O O Hf Hf Hf O O O O O O Ta O O O Pa O Ta O Pa O", "tags": "00010000110000011110000101110100111110010010011010111110110100111001111021121221221111122221212221111121122211212212122211121112221211222121211211111111111111", "positions_angstrom": [[8.595, 2.858, 5.088], [7.49, 2.323, 7.398], [4.572, 2.184, 7.682], [4.324, 6.229, 11.877], [8.938, 7.068, 8.339], [7.246, 3.088, 5.989], [4.482, 1.883, 6.093], [7.182, 4.684, 6.271], [7.844, 3.52, 11.901], [4.786, 0.073, 9.232], [0.291, 10.341, 7.752], [3.583, 8.041, 5.636], [9.866, 8.601, 6.046], [5.073, 6.066, 6.2], [10.054, 2.414, 5.69], [10.155, 4.539, 11.281], [1.858, 5.796, 11.88], [4.738, 1.686, 9.219], [3.384, 2.057, 10.072], [5.875, 2.416, 5.409], [7.478, 7.368, 6.237], [3.532, 6.531, 6.24], [8.811, 2.454, 8.32], [4.416, 7.826, 11.684], [6.568, 6.095, 6.774], [8.684, 3.692, 9.307], [2.355, 9.9, 10.241], [3.374, 2.071, 11.69], [2.935, 6.519, 7.76], [3.359, 4.88, 9.847], [10.207, 0.818, 5.352], [3.209, 9.513, 6.223], [3.257, 3.619, 12.138], [9.947, 8.725, 11.531], [0.689, 9.4, 12.355], [2.311, 0.973, 12.339], [9.006, 1.143, 9.24], [2.65, 5.409, 5.426], [6.499, 6.269, 8.395], [5.974, 2.153, 10.208], [4.184, 0.282, 5.848], [2.167, 3.931, 5.967], [0.987, 5.825, 9.4], [8.343, 9.506, 7.865], [10.048, 2.59, 7.3], [7.687, 6.778, 9.361], [5.936, 2.657, 15.372], [9.527, 10.202, 8.762], [7.962, 5.768, 10.555], [0.786, 3.398, 5.264], [3.252, 5.095, 11.457], [2.136, 9.909, 11.837], [9.937, 9.397, 10.074], [4.242, 8.165, 10.096], [0.532, 5.836, 10.965], [2.064, 4.099, 7.601], [3.634, 9.459, 9.326], [3.2, 8.745, 12.422], [1.741, 9.798, 5.628], [8.621, 4.31, 10.798], [8.673, 8.107, 7.07], [3.147, 9.31, 7.826], [10.257, 7.171, 11.359], [5.838, 8.275, 12.295], [7.088, 8.903, 11.473], [3.262, 2.797, 5.562], [2.335, 5.307, 8.672], [7.242, 8.141, 10.068], [6.689, 10.383, 11.051], [6.244, 1.301, 11.635], [8.513, 8.882, 12.261], [0.245, 10.005, 6.162], [3.982, 2.78, 22.846], [7.86, 2.742, 19.004], [4.96, 0.914, 17.183], [1.54, 2.779, 22.906], [8.927, 1.015, 18.772], [2.69, 4.528, 22.481], [9.19, 8.028, 20.892], [1.017, 9.802, 17.42], [0.101, 6.278, 21.382], [9.23, 9.783, 22.842], [5.052, 6.24, 19.164], [2.537, 6.277, 18.877], [3.52, 6.357, 14.588], [5.053, 8.134, 17.341], [7.11, 1.409, 12.988], [9.23, 2.783, 22.844], [6.788, 2.78, 22.899], [2.688, 1.028, 22.48], [6.469, 1.031, 21.081], [4.853, 4.39, 17.147], [7.936, 4.53, 22.473], [3.662, 4.552, 18.751], [1.54, 9.777, 22.905], [0.103, 2.78, 21.376], [9.192, 1.037, 20.888], [4.77, 4.831, 15.06], [3.682, 1.06, 18.772], [6.097, 6.134, 15.58], [5.808, 4.441, 13.458], [2.394, 1.398, 17.014], [2.689, 8.027, 22.482], [5.078, 2.738, 19.144], [1.017, 6.236, 17.42], [5.351, 6.281, 21.372], [6.465, 4.531, 21.082], [7.936, 8.029, 22.474], [10.435, 1.175, 17.327], [6.399, 2.774, 17.458], [3.942, 1.031, 20.894], [2.544, 9.849, 18.784], [6.789, 6.281, 22.898], [3.982, 9.783, 22.852], [8.965, 8.045, 18.79], [3.94, 8.034, 20.895], [3.677, 8.02, 18.755], [7.939, 1.031, 22.472], [1.218, 1.029, 21.09], [0.104, 9.778, 21.375], [10.334, 6.25, 19.178], [8.864, 4.558, 18.778], [2.463, 2.776, 19.111], [5.352, 2.78, 21.373], [2.197, 4.395, 17.226], [10.3, 4.359, 17.32], [10.383, 2.778, 19.273], [1.216, 4.531, 21.095], [1.542, 6.278, 22.912], [3.985, 6.281, 22.848], [10.324, 9.842, 19.211], [6.79, 9.781, 22.9], [7.559, 8.14, 17.24], [5.058, 9.849, 19.266], [9.187, 4.536, 20.889], [3.938, 4.534, 20.892], [9.23, 6.28, 22.853], [7.794, 9.789, 19.14], [1.217, 8.025, 21.093], [6.386, 9.759, 17.695], [5.351, 9.781, 21.376], [6.386, 6.415, 17.473], [4.725, 1.411, 12.333], [6.467, 8.031, 21.083], [1.348, 9.714, 15.39], [7.395, 4.534, 17.357], [2.374, 7.986, 17.109], [0.968, 6.616, 15.409], [1.065, 2.841, 17.731], [8.578, 3.616, 14.783], [7.495, 0.958, 17.242], [3.32, 3.089, 14.886], [3.891, 1.276, 15.146], [7.847, 6.336, 19.004], [7.225, 3.208, 13.772], [10.369, 8.1, 17.358], [2.38, 8.002, 14.86], [4.1, 9.861, 14.946]]}, "structure_after_r2SCAN": {"cell_angstrom": [10.5, 10.5, 28.0], "elements": "O O O O O Si Si O O O O O O O Si O O Si O O O Si Si Si Si O O Si O O O Si O Si O O O O O O O Si O O O Si O Si O O Si Si O O Si O Si O O Si Si O O O Si O Si O O Si O Si O O O O Hf Hf O Hf Hf O O O O O O O O Hf O O Hf Hf O Hf O Hf Hf O O O Hf O Hf Hf O Hf O Hf O O O O Hf O Hf Hf O Hf O Hf O Hf O O O O O O O O O O O O O O O Hf Hf Hf O O O O O O Ta O O O Pa O Ta O Pa O", "tags": "00010000110000011110000101110100111110010010011010111110110100111001111021121221221111122221212221111121122211212212122211121112221211222121211211111111111111", "positions_angstrom": [[8.595, 2.858, 5.088], [7.49, 2.323, 7.398], [4.572, 2.184, 7.682], [4.344, 6.308, 11.924], [8.938, 7.068, 8.339], [7.246, 3.088, 5.989], [4.482, 1.883, 6.093], [7.182, 4.684, 6.271], [7.871, 3.101, 11.56], [4.894, 0.066, 9.244], [0.291, 10.341, 7.752], [3.583, 8.041, 5.636], [9.866, 8.601, 6.046], [5.073, 6.066, 6.2], [10.054, 2.414, 5.69], [9.986, 4.617, 11.345], [1.839, 5.701, 11.894], [4.885, 1.697, 9.213], [3.59, 2.112, 10.127], [5.875, 2.416, 5.409], [7.478, 7.368, 6.237], [3.532, 6.531, 6.24], [8.811, 2.454, 8.32], [4.491, 7.892, 11.624], [6.568, 6.095, 6.774], [8.763, 3.802, 9.16], [2.444, 9.945, 10.249], [3.653, 2.16, 11.74], [2.935, 6.519, 7.76], [3.381, 4.947, 9.862], [10.207, 0.818, 5.352], [3.209, 9.513, 6.223], [3.427, 3.699, 12.199], [10.057, 8.783, 11.546], [0.786, 9.548, 12.3], [2.647, 1.008, 12.347], [9.018, 1.16, 9.246], [2.65, 5.409, 5.426], [6.499, 6.269, 8.395], [6.168, 2.217, 10.066], [4.184, 0.282, 5.848], [2.167, 3.931, 5.967], [0.958, 5.73, 9.424], [8.343, 9.506, 7.865], [10.048, 2.59, 7.3], [7.661, 6.838, 9.374], [7.622, 3.321, 15.517], [9.527, 10.202, 8.762], [7.817, 5.733, 10.539], [0.786, 3.398, 5.264], [3.285, 5.14, 11.481], [2.269, 9.998, 11.853], [9.959, 9.418, 10.071], [4.265, 8.157, 10.043], [0.516, 5.816, 10.994], [2.064, 4.099, 7.601], [3.692, 9.496, 9.306], [3.35, 8.841, 12.44], [1.741, 9.798, 5.628], [8.551, 4.305, 10.658], [8.673, 8.107, 7.07], [3.147, 9.31, 7.826], [10.356, 7.228, 11.332], [5.88, 8.5, 12.203], [7.219, 9.115, 11.479], [3.262, 2.797, 5.562], [2.335, 5.307, 8.672], [7.295, 8.236, 10.098], [7.073, 10.695, 11.266], [6.698, 1.752, 11.67], [8.622, 8.898, 12.283], [0.245, 10.005, 6.162], [5.642, 3.495, 22.917], [9.522, 3.457, 19.109], [6.613, 1.581, 17.217], [3.2, 3.494, 22.978], [10.601, 1.723, 18.85], [4.349, 5.244, 22.552], [10.85, 8.743, 20.963], [2.687, 10.507, 17.496], [1.761, 6.993, 21.453], [10.89, 10.499, 22.914], [6.722, 6.94, 19.242], [4.211, 6.988, 18.955], [5.238, 7.033, 14.68], [6.733, 8.814, 17.422], [7.267, 1.713, 13.342], [10.89, 3.498, 22.916], [8.448, 3.496, 22.97], [4.348, 1.744, 22.551], [8.129, 1.746, 21.152], [6.558, 5.172, 17.203], [9.595, 5.245, 22.545], [5.349, 5.276, 18.819], [3.2, 10.492, 22.976], [1.763, 3.495, 21.447], [10.852, 1.752, 20.96], [6.494, 5.567, 15.092], [5.354, 1.757, 18.82], [7.846, 6.832, 15.605], [7.502, 5.065, 13.455], [4.06, 2.103, 17.084], [4.349, 8.742, 22.553], [6.736, 3.461, 19.202], [2.694, 6.938, 17.506], [7.011, 6.996, 21.443], [8.125, 5.246, 21.154], [9.596, 8.745, 22.545], [12.098, 1.882, 17.407], [8.08, 3.485, 17.59], [5.602, 1.746, 20.966], [4.21, 10.567, 18.869], [8.449, 6.996, 22.969], [5.642, 10.498, 22.923], [10.624, 8.751, 18.855], [5.6, 8.75, 20.966], [5.354, 8.732, 18.833], [9.598, 1.746, 22.543], [2.877, 1.745, 21.162], [1.764, 10.493, 21.447], [11.994, 6.953, 19.25], [10.554, 5.262, 18.842], [4.134, 3.478, 19.195], [7.011, 3.495, 21.444], [3.892, 5.096, 17.308], [11.984, 5.063, 17.376], [12.053, 3.496, 19.336], [2.875, 5.246, 21.166], [3.202, 6.993, 22.984], [5.645, 6.996, 22.92], [11.984, 10.555, 19.278], [8.45, 10.496, 22.971], [9.231, 8.848, 17.304], [6.725, 10.56, 19.33], [10.846, 5.252, 20.961], [5.598, 5.25, 20.963], [10.89, 6.995, 22.925], [9.456, 10.495, 19.21], [2.877, 8.74, 21.164], [8.056, 10.465, 17.764], [7.011, 10.497, 21.448], [8.064, 7.104, 17.521], [5.12, 1.773, 12.35], [8.127, 8.747, 21.154], [3.01, 10.398, 15.463], [9.116, 5.204, 17.386], [4.046, 8.72, 17.208], [2.711, 7.32, 15.52], [2.768, 3.537, 17.807], [10.093, 3.43, 14.051], [9.16, 1.683, 17.34], [5.136, 3.729, 14.88], [5.564, 1.867, 15.106], [9.508, 7.027, 19.048], [8.366, 3.39, 13.734], [12.039, 8.802, 17.441], [4.11, 8.709, 14.978], [5.706, 10.418, 15.026]]}, "run_times": ["melt and quench of 2 cells with the learned potential PET-MAD, 64 runs (158 atoms): 1,996 to 6,061 s each on 4 vCPUs (AMD EPYC, Intel Xeon).", "r²SCAN relaxation, 128 runs (158 atoms): 222 to 3,724 s each on 16 vCPUs (AMD EPYC, Intel Xeon).", "HSE06 single point, 4 runs (158 atoms): 370 to 707 s each on 16 vCPUs (AMD EPYC, Intel Xeon)."]}